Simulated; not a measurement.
{"formula": "ZnGa2O4", "space_group": "Fd-3m", "property": "a first look at the mean thermal expansion and, from orthorhombic up, each axis's", "method": {"name": "quasi-harmonic phonons in a learned potential, starting from the crystal as relaxed in r²SCAN", "program": "the learned potential PET-MAD", "settings": {"potential": "PET-MAD"}, "run_in": "PET-MAD", "by_quantity": ["bulk modulus: PET-MAD, Reuss's bound at 300 K, on a structure that the potential relaxed and DFT didn't", "Grüneisen parameter, linear thermal expansion: PET-MAD, quasi-harmonic to first order, on a structure that the potential relaxed and DFT didn't, at 300 K", "heat capacity: PET-MAD, quasi-harmonic to first order, at constant pressure, on a structure that the potential relaxed and DFT didn't, at 300 K", "mean linear thermal expansion: PET-MAD, quasi-harmonic to first order, on a structure that the potential relaxed and DFT didn't"], "in_general": "The potential, not DFT, relaxes the crystal, whose phonons are calculated with it pulled and pushed. Grüneisen's relation gives the expansion, at the volume of 0 K. A potential's phonons can change erratically with strain. Which axis expands most is often wrong. The potential gives the forces and stresses. Our own scripts relax the crystal and take its compliance and force constants by finite differences, phonopy interpolates those, and the scripts sum over the modes.", "caveats": ["This first-order formula was chosen here over the full quasi-harmonic one because it matched measured expansions better, and this crystal may have been among those compared."]}, "values": {"mean_linear_thermal_expansion_at_300_K_by_a_learned_potential_in_10⁻⁶/K": 6.8, "mean_linear_thermal_expansion_from_300_to_1000_K_by_a_learned_potential_in_10⁻⁶/K": 8.4, "mean_Grüneisen_parameter_at_300_K_by_a_learned_potential": 1.24, "thermal_pressure_coefficient_at_300_K_by_a_learned_potential_in_MPa/K": 3.76, "Reuss_bulk_modulus_at_300_K_by_a_learned_potential_in_GPa": "182.9 (and 190.4 at 0 K without vibrations)", "heat_capacity_at_constant_pressure_at_300_K_by_a_learned_potential_in_J/(K·mol_of_atoms)": 19.2, "thermal_expansion_along_a_at_300_K_by_a_learned_potential_in_10⁻⁶/K": 6.8, "thermal_expansion_along_b_at_300_K_by_a_learned_potential_in_10⁻⁶/K": 6.8, "thermal_expansion_along_c_at_300_K_by_a_learned_potential_in_10⁻⁶/K": 6.8}, "structure": {"origin_choice": 2, "cell": {"a": 8.328}, "sites": [["Zn", "8a", 0.125, 0.125, 0.125], ["Ga", "16d", 0.5, 0.5, 0.5], ["O", "32e", 0.2616, 0.2616, 0.2616]], "relaxed_in": "r²SCAN", "starting_structure": "a calculated one from the Materials Project"}, "notes_on_the_results": {"notes": ["Thermal expansion, quasi-harmonic to first order, in the learned potential PET-MAD, which learned r²SCAN. The potential itself relaxed the crystal, to 10.32 Å³ per atom, and every value here is for that structure, which DFT didn't relax. The phonons are on a dense mesh, with the crystal pulled and pushed a little. It leaves out electrons, spins, defects, melting and other changes of phase, and any anharmonicity beyond the modes' shift with strain.", "At 300 K the mean linear coefficient is 6.8 × 10⁻⁶/K. The mean coefficient is 1.9 at 100 K, 5.0 at 200 K, 7.7 at 400 K, 8.2 at 500 K, 8.7 at 700 K, 8.9 at 1000 K and 9.1 at 1300 K, and averages 8.4 from 300 to 1000 K. The modes and the stiffness are kept as at 0 K, so a real crystal's coefficient usually rises further when hot.", "At 300 K the coefficient is the mean Grüneisen parameter, 1.24, times the heat capacity, 3.04 J/(K cm³), over three times the bulk modulus, 185.0 GPa by Reuss's bound, all at the volume that zero-point motion gives at 0 K. The first two multiply to the thermal pressure coefficient, by which the pressure rises at fixed volume: 3.76 MPa/K.", "The lowest third of the modes, at 164 cm⁻¹ on average and with 54% of their kinetic energy on Ga, have a Grüneisen parameter of 0.88, and add 2.0 × 10⁻⁶/K to the mean coefficient. For the middle third (68% on O, and so perhaps on both sides of a gap in the spectrum) those are 1.50 and 2.8, and for the highest (564 cm⁻¹, 94% on O) 1.47 and 2.0.", "Zero-point motion changes the static crystal's volume by +0.79%, and warming to 300 K by a further +0.30%. That takes the bulk modulus from the static crystal's 190.4 GPa to 182.9. The heat capacity at 300 K is 19.0 J/(K·mol of atoms) at constant volume, and 19.2 at constant pressure."]}, "run_times": {"this_calculation": ["The learned potential PET-MAD, relaxation (14 atoms): 13 s on 4 vCPUs (AMD EPYC).", "The learned potential PET-MAD, relaxation, and quasi-harmonic phonons in supercells (14-atom unit cell): 67 s on 4 vCPUs (AMD EPYC).", "Together these used 5.3 vCPU-minutes."]}}